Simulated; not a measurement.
{"formula": "KNa2VF6", "space_group": "P2_1/c", "property": "band gap", "method": {"name": "HSE06, without phonons or spin–orbit coupling", "program": "dft", "known_error": "In our tests on 44 magnetic insulators of 3d metals, HSE06 missed the measured gap, mostly an edge of absorption, by 0.7 eV on average, and was usually too wide."}, "notes": ["The least direct gap is taken within one spin.", "Excitations within a partly filled d shell can absorb light far below this gap.", "Coordinates of k are in the reciprocal axes of the conventional cell.", "The remaining notes are on the crystal's structure and ground state.", "r²SCAN+U can choose the wrong magnetic order, or give one to a crystal that really has none."], "caution": "The crystal's structure or ground state is in some doubt; see the notes after the results.", "values": {"band_gap_eV": 3.67, "gap_type": "indirect", "valence_top_at": "zone-boundary point k = (0.5, 0, 0)", "conduction_bottom_at": "Γ", "least_direct_gap_eV": 3.71, "least_direct_gap_at": "Γ", "sizes_of_the_largest_moments_within_atomic_spheres_μB": {"V": 1.53}}, "structure": {"cell": {"a": 5.654, "b": 6.085, "c": 9.945, "beta": 123.82}, "sites": [["K", "2a", 0, 0, 0], ["Na", "4e", 0.2162, 0.0271, 0.7158], ["V", "2d", 0.5, 0, 0.5], ["F", "4e", 0.1798, 0.1448, 0.4795], ["F", "4e", 0.2374, 0.7585, 0.3737], ["F", "4e", 0.43, 0.1393, 0.3028]], "relaxed_in": "r²SCAN+U (U = 1 eV on V)", "starting_structure": "a calculated one from the Alexandria database"}, "ground_state": {"method": "r²SCAN+U", "program": "dft", "energy_above_hull_meV_per_atom": 44, "band_gap_eV": 1.85, "magnetic_order": "ferromagnetic", "kind_of_order_is_decided_in_this_method": false}, "notes_on_the_results": {"notes": ["Both edges belong to the majority spin.", "The remaining notes are on the crystal's structure and ground state.", "The magnetic order is undecided, since the lowest states are too close to rank with confidence.", "The gap depends on the order: in r²SCAN+U and on the same k-points, another state, with opposed spins and no net moment, has a gap that is 0.06 eV wider."]}, "run_times": {"this_property": ["HSE06 single point with band energies (20 atoms, 30 k-points, bands at 7 k-points, spin-polarised): 1.7 min on 16 vCPUs (Intel Xeon)."]}}